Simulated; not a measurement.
{"formula": "PtGeS3", "space_group": "C2/m", "property": "relaxed structure and formation energy", "method": {"name": "r²SCAN+rVV10", "program": "our DFT code", "known_error": "On crystals of molecules or chains in our tests, it missed measured formation enthalpies by 0.07 eV per atom and volumes by 3% on average. Its competing phases and elements may have used any of our builds. Put on one zero, their energies agreed within 0.13 meV per atom in nine of ten, but about one magnetic run in fifty ended in another state."}, "notes": ["A learned potential took the relaxation's first steps, and DFT finished it. No distortion of lower symmetry was looked for, except any that an order of spins or orbitals brings, so the crystal may be unstable against one.", "The values with spin–orbit coupling rest on a further run, with no atom moved. All the others leave it out. In our tests on six compounds, our DFT code and VASP differed by 0.01 eV per atom on average in the coupling's effect on the formation energy.", "The hull is built from a list of measured and predicted phases of these elements, in the same method. Most of those were relaxed by a learned potential and then loosely by DFT, which in a few left the potential's cell as it was.", "In our tests the cohesive energies of 22 transition metals missed by 0.4 eV per atom on average, and a compound carries its elements' errors in proportion.", "A label such as S1 counts that element's sites, in the structure's order.", "The formation energy is relative to fcc Pt, diamond Ge and orthorhombic S₈.", "Our list of phases has no other structure of this formula, so none was compared.", "The gap in r²SCAN+rVV10 is typically 20 to 30% too narrow, by our tests."], "structure": {"cell": {"a": 14.324, "b": 3.479, "c": 9.167, "beta": 109.06}, "sites": [["Pt", "4i", 0.1182, 0, 0.4786], ["Ge", "4i", 0.4184, 0, 0.1928], ["S", "4i", 0.1265, 0, 0.9674], ["S", "4i", 0.3242, 0, 0.3469], ["S", "4i", 0.4164, 0, 0.6994]], "relaxed_in": "r²SCAN+rVV10", "before_relaxation": {"source": "a calculated one from the Alexandria database", "space_group": "C2/m", "cell": {"a": 15.914, "b": 3.515, "c": 9.693, "beta": 109.95}, "sites": [["Pt", "4i", 0.1085, 0, 0.4755], ["Ge", "4i", 0.4189, 0, 0.2099], ["S", "4i", 0.1239, 0, 0.9442], ["S", "4i", 0.3351, 0, 0.3596], ["S", "4i", 0.4287, 0, 0.6936]]}}, "values": {"formation_energy_eV_per_atom": -0.44, "energy_above_hull_meV_per_atom": 52, "cohesive_energy_eV_per_atom": 4.32, "band_gap_eV": 1.34, "gap_is_direct": true, "least_direct_gap_eV": 1.34, "density_g_per_cm3": 5.6, "volume_Å3_per_atom": 21.59, "magnetic_order": "none", "formation_energy_with_spin_orbit_eV_per_atom": -0.429, "band_gap_with_spin_orbit_eV": 1.28, "least_direct_gap_with_spin_orbit_eV": 1.28, "dimensions_of_bonding": 1, "is_polar": false, "nearest_neighbours_Å": {"Ge–S": 2.23, "Pt–S": 2.32}, "neighbours": {"Pt": "4 S (2 at 2.32 and 2 at 2.33 Å) [PtS₄ square, angles 82 to 97°]", "Ge": "4 S (2 at 2.23 and 2 at 2.25 Å) [GeS₄ tetrahedron, angles 102 to 119°]", "S1": "2 Ge at 2.23 Å (102° apart)", "S2": "1 Ge at 2.25 Å and 2 Pt at 2.32 Å", "S3": "1 Ge at 2.25 Å and 2 Pt at 2.33 Å"}, "shortest_distances_of_other_pairs_Å": {"Pt–Pt": 3.48, "Ge–Ge": 3.48, "Pt–Ge": 3.63}, "lowest_mixture_of_other_formulas": [{"formula": "Pt2GeS6", "space_group": "P-31m", "share_of_atoms": 0.6, "formation_energy_eV_per_atom": -0.457, "structure_is_from": "our own calculations"}, {"formula": "GeS2", "space_group": "I-42d", "share_of_atoms": 0.2, "formation_energy_eV_per_atom": -0.399, "structure_is_from": "the Materials Project"}, {"formula": "PtGeS", "space_group": "Pca2_1", "share_of_atoms": 0.2, "formation_energy_eV_per_atom": -0.69, "structure_is_from": "the Materials Project"}], "energy_above_that_mixture_meV_per_atom": 52}, "notes_on_the_results": {"notes": ["Through its 4 S, Pt shares edges with 2 Pt, and corners with 4 Ge. Through its 4 S, Ge shares corners with 4 Pt and 2 Ge (Ge–S–Ge 102°).", "The strongest bonds, judged by their lengths, form chains, and the shortest contact between those is Pt–S at 3.53 Å.", "No moments survive from a start with parallel spins.", "The band gap is direct, at the zone-boundary point k = (0, 0, 0.5). Here k is in the reciprocal axes of the conventional cell."]}, "run_times": {"relaxation_and_ground_state": ["The learned potential PET-MAD, first guess at the structure, which DFT may not use (10 atoms): 19 s on 4 vCPUs (AMD EPYC).", "Our DFT code, r²SCAN+rVV10 single point, 2 runs (10 atoms): 7 s (36 k-points) and 12 s (60 k-points, spin-polarised) on 4 vCPUs (AMD EPYC).", "Our DFT code, r²SCAN+rVV10 relaxation, 2 runs (10 atoms): 9 s (180 k-points, 2 steps) and 13 s (60 k-points, 10 steps) on 16 vCPUs (AMD EPYC).", "Our DFT code, r²SCAN+rVV10 single point with band energies (10 atoms, 60 k-points, bands at 87 k-points): 8 s on 16 vCPUs (AMD EPYC).", "Our DFT code, r²SCAN+rVV10 single point with band energies (10 atoms, 60 k-points, bands at 5 k-points): 10 s on 4 vCPUs (AMD EPYC).", "Our DFT code, r²SCAN+rVV10+SOC single point with band energies (10 atoms, 36 k-points, bands at 10 k-points): 8 s on 16 vCPUs (AMD EPYC).", "Together these used 13 vCPU-minutes."]}}